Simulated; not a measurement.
{"formula": "CdTe", "space_group": "F-43m", "property": "a dopant's or impurity's charge states, levels and formation energy", "of": {"defect": "O on Te's site"}, "series": ["Guests on Te's site in CdTe (F-43m)", "O on Te's site in different crystals"], "results": {"r²SCAN+rVV10": {"method": {"name": "r²SCAN+rVV10 supercell at one k-point, searched from several starting structures in PBEsol, corrected for its size, and set against HSE06's band edges, with the energies of the states that are stable or nearly so from a larger supercell of 128 atoms at four k-points", "program": "VASP 6.6.1 for the supercells and the alignment of the band edges, and our DFT code for the host's permittivities, gap in HSE06 and competing phases, with our own scripts for the search, the relaxations and the size correction", "known_error": "As it's run here, against 16 measured levels of s and p elements on a site (12 in Si or Ge), this method was 0.09 eV off on average, or 7% of the gap (34% at worst), where guessing mid-gap is 31% off. That passed our mark. It gave no value for 2 more. The tests of the method as it's run here weren't blind: the calculation, and our rules for which values count, were refined after results on those cases had been seen, though nothing was fitted to them. Formation energies were checked only for 8 interstitial 3d metals in Si, and were 0.43 eV (16%) from measured ones on average, and mostly too low.", "formation_energies": "They are VASP's, all raised by 0.13 eV, which is our DFT code's difference from it on single points at a charge of 0, each with its own elements. That is because VASP's PAW files here are lighter."}, "values": {"host_band_gap_in_HSE06_eV": 1.57, "stable_charges": [0], "transition_levels": [], "formation_energy_with_fermi_level_at_valence_band_top_eV": {"+2": 2.29, "0": 1.31, "-1": 2.98, "-2": 4.91}, "formation_energy_with_fermi_level_in_mid_gap_eV": 1.31, "growth_for_these_energies": {"favours_the_defect": "most", "chemical_potentials_from_elements_at_0_K_eV": {"O": -2.63, "Te": -1.03}, "in_equilibrium_with": ["solid CdO from the Materials Project"]}}, "bader_charges": {"method": "Bader's partition of r²SCAN+rVV10's density in our DFT code, on VASP's structures and spins, in units of e. They are usually much smaller than formal charges.", "by_the_cell's_charge": {"0": {"guest": -1.19, "atom_that_it_replaces": -0.61, "nearest_neighbours": [{"element": "Cd", "count": 4, "mean_charge": 0.79, "in_the_perfect_crystal": 0.61}]}}}, "second_code": {"method": "Our DFT code repeated the stable states in r²SCAN+rVV10 as single points on VASP's structures and spins, with its own PAW files and its own energies of the elements. It then searched each for a lower electronic state, with the spin free and the atoms held. The structures, the band edges, any change in a larger supercell and any hydrogen-like estimate are taken from the first calculation, so those aren't checked.", "formation_energy_from_the_elements_in_mid_gap": {"VASP_eV": -0.42, "dft_eV": -0.29, "difference_as_percent": 31.2}, "search_by_charge": {"0": "It found no state more than 0.05 eV lower."}}}, "HSE06": {"method": {"name": "HSE06 supercell at one k-point, with the atoms relaxed from where r²SCAN+rVV10 left them after a search in PBEsol, and corrected for its size, with r²SCAN+rVV10's changes of energy in a larger supercell of 128 atoms at four k-points", "program": "Our DFT code, after the semilocal runs in VASP 6.6.1, with our own scripts for the search, the relaxations and the size correction", "known_error": "As it's run here, against 18 measured levels of s and p elements on a site (13 in Si or Ge), this method was 0.08 eV off on average, or 9% of the gap (36% at worst), and mostly too high, where guessing mid-gap is 32% off. That passed our mark. The tests of the method as it's run here weren't blind: the calculation, and our rules for which values count, were refined after results on those cases had been seen, though nothing was fitted to them."}, "values": {"host_band_gap_eV": 1.58, "stable_charges": [0], "transition_levels": []}, "second_code": {"method": "For a random sample, VASP repeated this study in HSE06 with its own PAW files, from the same structures of r²SCAN's, which it relaxed. It shares the host's gap, the step from the supercell's k-point to the valence-band top, the permittivity and r²SCAN's changes in a larger supercell. It tried only the spins that r²SCAN had, and made no search for a lower state.", "formation_energy_from_the_elements_in_mid_gap": {"dft_eV": 0.08, "VASP_eV": -0.01}, "result": "Neither code has a settled deep level."}}, "DD-RSH-CAM": {"method": {"name": "DD-RSH-CAM supercell at one k-point, with the atoms relaxed from where r²SCAN+rVV10 left them after a search in PBEsol, and corrected for its size, with r²SCAN+rVV10's changes of energy in a larger supercell of 128 atoms at four k-points", "program": "Our DFT code, after the semilocal runs in VASP 6.6.1, with our own scripts for the search, the relaxations and the size correction", "known_error": "As it's run here, against 16 measured levels of s and p elements on a site (13 in Si or Ge), this method was 0.10 eV off on average, or 10% of the gap (42% at worst), and mostly too high, where guessing mid-gap is 31% off. That passed our mark. It gave no value for 2 more. The tests of the method as it's run here weren't blind: the calculation, and our rules for which values count, were refined after results on those cases had been seen, though nothing was fitted to them."}, "values": {"host_band_gap_eV": 1.96, "stable_charges": [0, -1], "transition_levels": [{"charges": "0/-1", "above_valence_band_eV": 1.96, "below_conduction_band_eV": 0.01}]}, "second_code": {"method": "For a random sample, VASP repeated this study in DD-RSH-CAM with its own PAW files, from the same structures of r²SCAN's, with the atoms held. It shares the host's gap before the atoms relax, the step from the supercell's k-point to the valence-band top, the permittivity and r²SCAN's changes in a larger supercell. It tried only the spins that r²SCAN had, and made no search for a lower state.", "no_value": "Its levels aren't settled, since not every run finished soundly."}}}, "agreement": "The functionals r²SCAN+rVV10, HSE06 and DD-RSH-CAM disagree on whether this defect can turn negative (an acceptor level): in r²SCAN+rVV10 and HSE06 it is stable at a charge of 0; in DD-RSH-CAM at 0 and −1. A level counts here however deep it is, and needn't dope the crystal. No level has a value in two of them. These results aren't independent: the hybrids start from r²SCAN+rVV10's structures and spins, or from each other's, and try no other charge, and r²SCAN+rVV10 takes HSE06's band edges.", "formation_energy_from_the_elements_in_mid_gap": {"about": "The guest comes from its element at 0 K, and any atom that it replaces returns to its own, so no compound limits their chemical potentials. The Fermi level is in the middle of HSE06's gap, and each method has its own lowest charge there. The elements have r²SCAN's structures and magnetic orders in each method, but for weak moments and moves worth under 0.05 eV, and any change that r²SCAN found in a larger supercell is added in each. Unless it's noted otherwise, the r²SCAN and rev-vdW-DF2 values are VASP's, shifted by our DFT code's difference from it on single points in r²SCAN. The HSE06 value comes from the same code and supercells as its levels, with no dispersion forces. The rev-vdW-DF2 value comes from single points in VASP on r²SCAN's structures and spins, at each charge within 0.5 eV of the lowest in r²SCAN. HSE06's and rev-vdW-DF2's formation energies haven't been checked against measurements.", "r²SCAN+rVV10": {"program": "VASP, shifted towards our DFT code", "charge": 0, "energy_eV": -0.29}, "HSE06": {"program": "our DFT code", "charge": 0, "energy_eV": 0.08, "by_charge_with_fermi_level_at_valence_band_top_eV": {"0": 0.08}}, "rev-vdW-DF2": {"program": "VASP, shifted towards our DFT code", "charge": 0, "energy_eV": -0.66}, "agreement": {"on_the_sign": "too near zero to tell", "spread_eV": 0.74, "spread_as_percent_of_the_mean_size": 216}}, "explaining_quantities": {"about": "These are for the first supercell, and the charges that came out stable, except those whose energy is only an estimate. Each functional relaxes from the last one's structure, and stops once it's predicted to gain under 8 meV more (16 in r²SCAN, after its first step), so distances may be a few hundredths of an Å off its own minimum, or still the last one's. One k-point can split bonds that should be equal, by as much as 6% for a soft centre in a narrow gap, and so a splitting of that size doesn't show a real distortion. A guest's move off its site may be false too. Orbitals are Kohn–Sham ones at the supercell's one k-point, which misses the band edges, and count from that functional's own valence-band top with no correction for the cell's charge, so they aren't transition levels. The nearest atoms needn't all be bonded.", "host_band_edges_on_r²SCAN+rVV10's_structure_with_the_mean_potentials_aligned": {"r²SCAN+rVV10": {"valence_band_top_eV": 0.0, "conduction_band_bottom_eV": 1.18}, "HSE06": {"valence_band_top_eV": -0.25, "conduction_band_bottom_eV": 1.32}}, "host_static_permittivity_in_r²SCAN_principal_values": [10.4, 10.4, 10.4], "r²SCAN+rVV10": {"moments_and_shares": "within VASP's atomic spheres", "nearest_atoms_of_the_replaced_atom_Å": {"Cd": [2.81, 2.82, 2.83, 2.83]}, "by_charge": {"0": {"no_atom_moved_in_this_functional": true, "nearest_atoms_Å": {"Cd": [2.31, 2.31, 2.32, 2.32]}, "guest_off_its_site_Å": 0.01, "largest_move_of_a_host_atom_Å": 0.51, "the_cell's_moment_μB": 0, "highest_filled_orbital": {"eV": -0.08, "percent_on_the_guest": 1}, "lowest_empty_orbital": {"eV": 1.24, "percent_on_the_guest": 7}}}}, "HSE06": {"moments_and_shares": "Hirshfeld's and Voronoi's, in our DFT code", "nearest_atoms_of_the_replaced_atom_Å": {"Cd": [2.81, 2.82, 2.83, 2.83]}, "by_charge": {"0": {"no_atom_moved_in_this_functional": true, "nearest_atoms_Å": {"Cd": [2.31, 2.31, 2.32, 2.32]}, "guest_off_its_site_Å": 0.01, "largest_move_of_a_host_atom_Å": 0.51, "the_cell's_moment_μB": 0, "highest_filled_orbital": {"eV": -0.11, "percent_on_the_guest": 0}, "lowest_empty_orbital": {"eV": 1.72, "percent_on_the_guest": 10}}}}, "DD-RSH-CAM": {"moments_and_shares": "Hirshfeld's and Voronoi's, in our DFT code", "nearest_atoms_of_the_replaced_atom_Å": {"Cd": [2.81, 2.82, 2.83, 2.83]}, "by_charge": {"0": {"nearest_atoms_Å": {"Cd": [2.29, 2.29, 2.3, 2.3]}, "guest_off_its_site_Å": 0.01, "largest_move_of_a_host_atom_Å": 0.53, "the_cell's_moment_μB": 0, "highest_filled_orbital": {"eV": -0.11, "percent_on_the_guest": 0}, "lowest_empty_orbital": {"eV": 2.04, "percent_on_the_guest": 10}}, "-1": {"nearest_atoms_Å": {"Cd": [2.24, 2.24, 2.25, 2.26]}, "guest_off_its_site_Å": 0.06, "largest_move_of_a_host_atom_Å": 0.61, "the_cell's_moment_μB": 1, "moment_on_the_guest_μB": 0.05, "highest_filled_orbital": {"eV": 1.49, "percent_on_the_guest": 10}, "lowest_empty_orbital": {"eV": 2.17, "percent_on_the_guest": 9}}}}}, "structure": {"host": {"relaxed_in": "r²SCAN+rVV10", "relaxed_by": "our DFT code", "cell": {"a": 6.517}, "sites": [["Cd", "4a", 0, 0, 0], ["Te", "4c", 0.25, 0.25, 0.25]], "starting_structure": "a measured one from the Crystallography Open Database"}, "defect_in_r²SCAN+rVV10": {"supercell_vectors_Å": [[9.775, 0.0, -9.775], [0.0, 9.775, -9.775], [9.775, 9.775, 0.0]], "the_16_nearest_atoms_from_the_guest_by_charge_Å": {"0": [["Cd", -1.34, -1.32, -1.34], ["Cd", 1.34, -1.32, 1.34], ["Cd", 1.34, 1.35, -1.33], ["Cd", -1.34, 1.35, 1.34], ["Te", -3.18, -3.17, -0.02], ["Te", -0.02, -3.17, -3.18], ["Te", 3.18, -3.17, 0.03], ["Te", 0.03, -3.17, 3.18], ["Te", -3.18, -0.02, -3.18], ["Te", 3.18, -0.02, 3.18], ["Te", 3.18, 0.04, -3.18], ["Te", -3.17, 3.19, 0.04], ["Te", -3.18, 0.04, 3.18], ["Te", -0.04, 3.19, 3.18], ["Te", 3.18, 3.19, -0.04], ["Te", 0.04, 3.19, -3.18]]}}}, "notes": {"on all the methods": ["Charges from +2 to −2 were calculated, in a supercell of 54 atoms whose images lie 13.8 Å apart. There, at one mean-value k-point, away from Γ, VASP relaxed 33 defect structures with PBEsol, and then, with r²SCAN+rVV10, the best at each charge that the defect held. A relaxation stops, often at its first step in the second functional, once it is predicted to gain under 4 meV more in the first or 8 meV in the second (16 after its first step), and that gain is counted. One that runs out of steps may have up to 50 meV left. The size correction (after Kumagai and Oba) uses a static permittivity of 10.4. Of the structures in PBEsol, 12 began from random distortions, at charges of 0, −1 and −2. Where PBEsol left other forms near the best there, the lowest few were relaxed in r²SCAN+rVV10 too. Last, three in PBEsol began from the best structure of a nearby charge. That stage found no clearly lower state that is counted.", "An electron that might trap itself beside it wasn't sought.", "Only the nearest neighbours are listed, so longer bonds may be left out.", "Every value leaves out spin–orbit coupling, which in r²SCAN+rVV10 narrows the host's gap by 0.26 eV (22%).", "The host was relaxed with its symmetry kept. On a coarser k-mesh that both codes took, VASP's gap with the supercell's PAW files differs from our DFT code's in HSE06 by −0.092 eV (−5.8%), and in DD-RSH-CAM by −0.060 eV (−3.1%). The conduction-band bottom is set by our DFT code's gap, so depths below it from VASP's cells would change by as much against VASP's own.", "DD-RSH-CAM's share of exact exchange comes from the electronic permittivity in r²SCAN, and wasn't made self-consistent. Fitted to the screening in the random-phase approximation on r²SCAN's bands, its inverse range is 1.14 Å⁻¹.", "The search can still miss a lower structure. In 91 settled defects of a random sample, twelve further random starting structures at each charge that they held lowered the least energy at some Fermi level by over 0.1 eV in 11, in r²SCAN's first supercell. The median of those falls was 0.4 eV (17% of the gap), and the largest 1.9 eV. Counting unstable charges too, 27 of 424 states fell by over 0.1 eV. This record's values include no such further random structures.", "To scale any error here, 0.1 eV is 6.3% of this crystal's gap in HSE06. The tests and other runs of ours that the methods' notes cite mostly used earlier builds of the programs."], "on r²SCAN+rVV10": ["Aligned by the mean electrostatic potential, HSE06's valence-band top lies 0.25 eV below r²SCAN+rVV10's, and its conduction-band bottom 0.15 eV above r²SCAN+rVV10's, whose gap is 1.18 eV with the supercell's settings. Unless it is said below, a deep level stays put while those edges move, so its depth changes by that edge's shift.", "With r²SCAN+rVV10, VASP also relaxed the states that are stable or nearly so in a larger supercell, of 128 atoms whose images lie 18.4 Å apart, and corrected them likewise. That changed their energies by −0.19 eV at 0 and −0.09 eV at −1. In that cell they and the perfect crystal were last relaxed with four k-points in place of one, which by itself changed their energies by up to 0.03 eV. The results include those changes, while the structures are the first cell's. Any other charge takes the change of the nearest one that was repeated. Counting from the valence-band top, the first cell alone gave (0/−1) at 1.56 eV. A still larger cell might move the formation energy by up to as much again, either way.", "The defect is neutral at every Fermi level, with no level in the gap. No positive state was found to be stable in the gap (though the crossing (+2/0) lies only 0.49 eV inside the valence band). No negative state was found to be stable in the gap (though the crossing (0/−1) lies only 0.09 eV inside the conduction band).", "At a charge of 0, it has 4 Cd at 2.32 Å, where Te had 4 Cd at 2.82 Å.", "With the Fermi level at the valence-band top, the formation energy is 3.06 eV at a charge of +1. By these runs that charge is never stable, and in a larger cell the defect may not keep it.", "O₂ is taken as no richer than at 1000 K and 1 bar, and all else is at 0 K.", "The chemical potentials rest on energies at 0 K in r²SCAN+rVV10, by our DFT code, of the elements, the host and any competing phases, each relaxed within its symmetry and searched for lower magnetic states in small cells. Those phases were picked from lists of known and predicted crystals by earlier calculations and learned potentials' estimates, so one may have been missed. Unmeasured cells that seem to be only the host with a little of the guest weren't counted.", "The formation energy depends only on the difference between the two chemical potentials, and other pairs may give the same."], "on HSE06": ["Our DFT code then relaxed the perfect cell and five of the defect's structures in HSE06, on the same lattice but without dispersion forces. The perfect cell's atoms hardly moved. The valence-band top is the perfect cell's highest level, moved by HSE06's step from its k-point to the true top, and the gap of 1.6 eV is HSE06's by our DFT code.", "At each structure's end our DFT code searched for a lower electronic state, with the net spin free. The atoms were held in that search, so it can miss a state that is lower only once they have moved. For the states that count it found none more than 0.03 eV lower.", "With r²SCAN+rVV10, VASP also relaxed the states that are stable or nearly so in a larger supercell, of 128 atoms whose images lie 18.4 Å apart, and corrected them likewise. That changed their energies by −0.19 eV at 0 and −0.09 eV at −1. In that cell they and the perfect crystal were last relaxed with four k-points in place of one, which by itself changed their energies by up to 0.03 eV. HSE06 wasn't run in that cell, and its energies at those charges are given the same changes. Any other charge takes the change of the nearest one that was repeated.", "The defect is neutral at every Fermi level, with no level found in the gap. No positive state was found to be stable in the gap (though the crossing (+2/0) lies only 0.29 eV inside the valence band). No negative state was found to be stable in the gap (though the crossing (0/−1) lies only 0.20 eV inside the conduction band).", "Counting from the valence-band top, the study from r²SCAN+rVV10's energies, in the same gap, has no level in the gap.", "At a charge of 0, it has 4 Cd at 2.32 Å, where Te had 4 Cd at 2.82 Å.", "At a charge of +2 it can rearrange, but the best such structure that was found misses being stable by 0.58 eV where it comes nearest: it has 1 Te at 1.98 Å and 2 Cd at 2.31 Å, where Te had 4 Cd at 2.82 Å (of which 2 Cd are now 3.63 to 4.80 Å away), and lies 1.5 Å off the site, and one Te atom has moved 1.6 Å towards the defect's site.", "The defect's own relaxation in HSE06 gained 0.01 eV at +2, 0.01 eV at +1, 0.00 eV at 0, 0.00 eV at −1 and 0.01 eV at −2."], "on DD-RSH-CAM": ["Our DFT code then relaxed the perfect cell and five of the defect's structures in DD-RSH-CAM, on the same lattice but without dispersion forces. The perfect cell's atoms hardly moved. The valence-band top is the perfect cell's highest level, moved by DD-RSH-CAM's step from its k-point to the true top, and the gap of 2.0 eV is DD-RSH-CAM's by our DFT code. DD-RSH-CAM's share of exact exchange falls from 100% at short range to 13% at long range, which is the inverse of the crystal's electronic permittivity, and is half way between at 0.4 Å.", "At each structure's end our DFT code searched for a lower electronic state, with the net spin free. The atoms were held in that search, so it can miss a state that is lower only once they have moved. For the states that count it found none more than 0.03 eV lower.", "With r²SCAN+rVV10, VASP also relaxed the states that are stable or nearly so in a larger supercell, of 128 atoms whose images lie 18.4 Å apart, and corrected them likewise. That changed their energies by −0.19 eV at 0 and −0.09 eV at −1. In that cell they and the perfect crystal were last relaxed with four k-points in place of one, which by itself changed their energies by up to 0.03 eV. DD-RSH-CAM wasn't run in that cell, and its energies at those charges are given the same changes. Any other charge takes the change of the nearest one that was repeated.", "As the Fermi level rises through the gap, the defect's charge goes from 0 to −1. (0/−1) lies 1.96 eV above the valence-band top and 0.01 eV below the conduction-band bottom. No positive state was found to be stable in the gap (though the crossing (+2/0) lies only 0.15 eV inside the valence band).", "Counting from the valence-band top, the study from r²SCAN+rVV10's energies, in HSE06's gap of 1.6 eV, has no level in the gap.", "At a charge of 0, it has 4 Cd at 2.30 Å, where Te had 4 Cd at 2.82 Å. At a charge of −1, with one unpaired electron and 49% of the atoms' spin on four Cd and one O, it has 4 Cd at 2.25 Å, where Te had 4 Cd at 2.82 Å.", "At a charge of +2 it can rearrange, but the best such structure that was found misses being stable by 0.30 eV where it comes nearest: it has 1 Te at 1.94 Å and 2 Cd at 2.29 Å, where Te had 4 Cd at 2.82 Å (of which 2 Cd are now 3.62 to 4.76 Å away), and lies 1.5 Å off the site, and one Te atom has moved 1.7 Å towards the defect's site.", "The defect's own relaxation in DD-RSH-CAM gained 0.03 eV at +2, 0.02 eV at +1, 0.02 eV at 0, 0.03 eV at −1 and 0.04 eV at −2.", "The level (0/−1) lies so near the conduction-band bottom that the charge −1 may not be stable."]}, "run_times": ["HSE06 single point, with a search for lower states, in our DFT code (54 atoms): 723 s on 8 vCPUs (AMD EPYC).", "HSE06 relaxation, with a search for lower states, in our DFT code, 6 runs (54 atoms): 809 to 1,615 s each on 8 vCPUs (AMD EPYC, Intel Xeon).", "HSE06 band edges of the host in our DFT code (2 atoms): 12 s on 16 vCPUs (AMD EPYC).", "DD-RSH-CAM single point, with a search for lower states, in our DFT code (54 atoms): 1,847 s on 8 vCPUs (Intel Xeon).", "DD-RSH-CAM relaxation, with a search for lower states, in our DFT code, 6 runs (54 atoms): 514 to 3,692 s each on 8 vCPUs (AMD EPYC).", "DD-RSH-CAM band edges of the host in our DFT code (2 atoms): 17 s on 16 vCPUs (AMD EPYC).", "HSE06 single point of a reference in our DFT code, 2 runs (2 to 3 atoms): 10 to 43 s each on 8 vCPUs (AMD EPYC).", "r²SCAN+rVV10 single point, with a search for lower states, in our DFT code, 2 runs (54 atoms): 103 to 104 s each on 8 vCPUs (AMD EPYC).", "r²SCAN+rVV10 single point of a reference in our DFT code, 2 runs (2 to 3 atoms): 9 to 19 s each on 8 vCPUs (AMD EPYC)."]}